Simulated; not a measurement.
{"series": "Loss of Br from BBrₙH₃₋ₙ as a radical, in the gas", "what_changes": "the number of Br ligands, n", "about": "These values are gathered from the members' own records, and the series may have further members that aren't given here. A pair of members is compared in the methods that have both. The methods disagree on it if two put it in opposite orders, each by more than any stated margin, and it's otherwise too close to tell if one is within that margin. Signs are counted likewise. A percentage is null where the mean size is within the margin. Agreement between methods doesn't show that they're right.", "quantities": [{"quantity": "the reaction's enthalpy at 298 K, in kJ/mol", "methods_and_checks": ["Single points, in Gaussian bases, on PBE0-D3(BJ) structures, with shared vibrational and spin–orbit terms. CCSD(T) is in a triple-zeta basis, with MP2's correction to quadruple zeta. A member may never have been made. The check that follows covers only the members that are marked as within it. On 36 measured main-group bond enthalpies (nearly all to H, halogens or alkyls, and none of them to Ga or In), ωB97M-V is off by a mean of 10 kJ/mol (3.1%), and passes the marks that were set beforehand."], "members": [{"member": "BH2Br", "ωB97M-V": 442.8, "PBE0-D3(BJ)": 442.6, "r²SCAN-D4": 437.9, "ωB97M(2)": 446.6, "CCSD(T)": 443.0}, {"member": "BHBr2", "ωB97M-V": 427.5, "PBE0-D3(BJ)": 425.1, "r²SCAN-D4": 419.2, "ωB97M(2)": 432.1, "CCSD(T)": 427.2}, {"member": "BBr3", "ωB97M-V": 410.6, "PBE0-D3(BJ)": 405.6, "r²SCAN-D4": 397.9, "ωB97M(2)": 415.6, "CCSD(T)": 409.3}], "agreement": {"margin": 4.0, "all methods": {"on_each_member's_sign": {"agree": 3, "disagree": 0}, "on_each_pair's_order": {"agree": 3, "disagree": 0}}, "PBE0-D3(BJ) against ωB97M-V": {"on_each_member's_sign": {"agree": 3, "disagree": 0}, "on_each_pair's_order": {"agree": 3, "disagree": 0}, "mean_difference": -2.53, "mean_absolute_difference_as_percent_of_the_mean_size": 0.6, "mean_absolute_difference_in_changes_between_members_as_percent_of_their_mean_size": 14.9}, "r²SCAN-D4 against ωB97M-V": {"on_each_member's_sign": {"agree": 3, "disagree": 0}, "on_each_pair's_order": {"agree": 3, "disagree": 0}, "mean_difference": -8.63, "mean_absolute_difference_as_percent_of_the_mean_size": 2.0, "mean_absolute_difference_in_changes_between_members_as_percent_of_their_mean_size": 24.2}, "ωB97M(2) against ωB97M-V": {"on_each_member's_sign": {"agree": 3, "disagree": 0}, "on_each_pair's_order": {"agree": 3, "disagree": 0}, "mean_difference": 4.47, "mean_absolute_difference_as_percent_of_the_mean_size": 1.0, "mean_absolute_difference_in_changes_between_members_as_percent_of_their_mean_size": 3.7}, "CCSD(T) against ωB97M-V": {"on_each_member's_sign": {"agree": 3, "disagree": 0}, "on_each_pair's_order": {"agree": 3, "disagree": 0}, "mean_difference": -0.467, "mean_absolute_difference_as_percent_of_the_mean_size": 0.1, "mean_absolute_difference_in_changes_between_members_as_percent_of_their_mean_size": 4.7}}}, {"quantity": "the length of the bond that breaks, in Å", "methods_and_checks": ["Relaxed in PBE0-D3(BJ), in the DFT code. On 33 measured gas-phase bond lengths, PBE0-D3(BJ) is off by a mean of 0.009 Å (0.5%), and passes the marks that were set beforehand."], "members": [{"member": "BH2Br", "PBE0-D3(BJ)": 1.889}, {"member": "BHBr2", "PBE0-D3(BJ)": 1.889}, {"member": "BBr3", "PBE0-D3(BJ)": 1.894}]}]}